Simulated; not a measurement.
{"material": "amorphous Si₆₁B₂₆Zr₁₃ oxide", "family": "silicate glasses and oxynitrides", "design": {"base": "Si", "second": "Zr", "second_percent": 13, "third": "B", "third_percent": 26, "fourth": null, "fourth_percent": 0, "nitrogen": 0}, "nominal_atomic_percent": {"B": 9.06, "O": 65.16, "Si": 21.25, "Zr": 4.53}, "method": "One cell of this glass, which learned potentials quenched from the melt and DFT then relaxed. One cell's values scatter about the glass's. Springs kept the hot anions from pairing. So fast a quench leaves more disorder than a real glass has, and the composition may really crystallise or unmix. VASP then calculated the cells in r²SCAN+rVV10 at one k-point, without spin. A cell counts as relaxed if no force is over 0.15 eV/Å. A learned potential proposes how the ions follow a strain or a field, and directions in which it slides are pinned. That can leave one cell's modulus a fifth too high. The moduli are Voigt's averages, an upper bound. Neighbours are counted within 1.32 times the cation's usual distance to its three nearest anions, and their means are over the cations. The mean bond length averages each kind of bond's median. The formation energy is from the elements' crystals and molecules, whose runs had their own cutoff and k-meshes, with no correction. The electrons' responses are plain r²SCAN's. The spectrum is of independent electrons on a finer mesh, with the empty bands raised by HSE06's shift. Tauc's line is fitted where α is 30,000 to 200,000 per cm, and no gap is given where it ends well below the cells' lowest transitions. The index is at 633 nm, from ε∞ in a finite field, with that spectrum's dispersion.", "check_against_measurements": {"summary": "Against measurements on dense films and bulk glasses of oxides and oxynitrides, this method's mean error, and its root-mean-square error in a change, were: density 1% low and 5% (45 cases); Young's modulus 18% low and 21% (29 cases); index 1% high and 3% (34 cases); dielectric constant κ 3% low and 37% (76 cases); Tauc gap 13% low and 23% (31 cases, and 1 with no value). Over amorphous materials of all sorts, they were 1% high and 2% for 50 bond lengths, and 1% high and 13% for 53 coordination numbers. No formation energy or thermal conductivity was compared.", "properties": {"density": {"bar": "met", "least_change_taken_as_resolved": "12%"}, "Young's modulus": {"bar": "missed, with an error in a change of 21% (23% among films), against a bar of 11% and 64% for predicting no change", "least_change_taken_as_resolved": "26%"}, "refractive index": {"bar": "missed, with an error in a change of 4.1% among films, against a bar of 3.5% and 19% for predicting no change", "least_change_taken_as_resolved": "7%"}, "dielectric constant κ": {"bar": "missed, with an error in a change of 37% (45% among films), against a bar of 15% and 90% for predicting no change", "least_change_taken_as_resolved": "57%"}, "Tauc gap": {"bar": "missed, with an error in a change of 23%, against a bar of 9% and 39% for predicting no change", "least_change_taken_as_resolved": "26%"}, "mean bond length": {"bar": "missed, with an error in a change of 2.7% among films, against a bar of 2% and 22% for predicting no change", "least_change_taken_as_resolved": "4%"}, "mean coordination number": {"bar": "missed, with an error in a change of 13% (15% among films), against a bar of 10% and 69% for predicting no change", "least_change_taken_as_resolved": "17%"}}}, "atoms_in_the_cell": {"B": 8, "O": 64, "Si": 21, "Zr": 5}, "density_g_per_cm3": 2.426, "youngs_modulus_gpa": 47.269, "mean_coordination": 3.941, "mean_bond_length_angstrom": 1.651, "formation_energy_ev_per_atom": -2.942, "bulk_modulus_gpa": 31.569, "shear_modulus_gpa": 18.901, "failures": [], "structure_from_the_learned_potential": {"cubic_cell_side_angstrom": 11.394, "positions_angstrom": {"B": [[0.205, 10.823, 1.349], [4.777, 6.432, 0.886], [8.086, 6.338, 9.911], [5.824, 1.355, 8.04], [5.433, 1.446, 5.527], [1.37, 10.273, 3.416], [9.378, 9.698, 1.427], [7.422, 9.683, 2.971]], "O": [[10.307, 10.648, 1.742], [9.012, 7.31, 9.705], [10.505, 6.908, 0.526], [6.573, 3.481, 10.84], [2.493, 9.0, 10.671], [4.626, 3.524, 2.025], [11.33, 8.564, 10.022], [6.774, 0.588, 8.678], [7.103, 9.246, 4.224], [7.277, 3.513, 5.41], [5.556, 1.192, 1.335], [4.733, 9.896, 5.266], [6.087, 7.952, 6.269], [8.281, 5.463, 10.956], [2.4, 10.597, 4.268], [1.546, 2.196, 3.968], [6.595, 10.497, 2.282], [0.607, 10.701, 0.041], [8.589, 9.243, 2.437], [0.695, 9.073, 3.574], [5.387, 2.505, 8.621], [3.904, 5.976, 1.827], [7.56, 0.262, 11.379], [9.22, 2.225, 8.385], [0.223, 4.069, 11.249], [4.126, 2.591, 10.983], [1.321, 10.492, 8.854], [1.127, 11.06, 2.343], [7.573, 4.245, 1.798], [3.923, 10.508, 8.653], [1.073, 6.46, 2.931], [0.393, 1.966, 1.505], [8.976, 1.568, 5.839], [6.974, 6.216, 9.126], [4.473, 2.289, 5.091], [3.293, 4.716, 4.071], [5.943, 5.866, 0.552], [9.282, 9.172, 0.172], [2.029, 3.961, 1.983], [5.412, 0.989, 6.815], [2.472, 8.442, 1.893], [9.006, 4.866, 3.987], [8.884, 10.722, 8.788], [4.698, 4.8, 9.564], [2.532, 9.475, 6.679], [7.872, 6.039, 6.108], [6.593, 9.346, 9.036], [8.492, 2.357, 3.357], [5.27, 10.285, 0.026], [2.459, 0.682, 7.033], [9.819, 2.001, 11.2], [5.426, 5.565, 7.176], [2.882, 8.008, 4.467], [1.869, 6.544, 0.106], [4.356, 7.584, 0.237], [5.61, 5.726, 4.734], [6.523, 1.119, 4.734], [4.568, 7.369, 8.959], [0.0, 2.22, 6.725], [10.146, 3.9, 1.835], [2.97, 1.542, 1.744], [7.145, 10.268, 6.628], [9.594, 4.069, 6.486], [2.753, 3.811, 6.609]], "Si": [[6.255, 9.403, 5.575], [6.297, 6.406, 5.984], [3.16, 9.46, 5.189], [2.725, 7.847, 0.434], [10.033, 7.961, 10.798], [6.277, 11.216, 0.857], [4.328, 2.169, 1.163], [8.471, 4.676, 5.515], [2.563, 10.669, 7.795], [1.7, 2.32, 2.381], [1.042, 9.717, 10.227], [10.818, 2.92, 0.621], [7.832, 2.054, 4.813], [7.398, 10.446, 8.215], [3.484, 4.571, 2.509], [5.172, 3.323, 10.003], [7.086, 4.73, 0.362], [1.758, 7.859, 3.266], [5.394, 6.04, 8.777], [8.803, 3.837, 2.749], [9.827, 2.494, 6.926]], "Zr": [[1.815, 2.209, 5.976], [4.395, 4.251, 5.59], [4.794, 9.195, 9.825], [8.689, 0.999, 9.897], [0.456, 5.629, 1.123]]}}, "structure_relaxed_by_dft": {"cubic_cell_side_angstrom": 11.386, "positions_angstrom": {"B": [[0.194, 10.834, 1.342], [4.791, 6.435, 0.894], [8.085, 6.331, 9.884], [5.804, 1.332, 8.042], [5.403, 1.418, 5.517], [1.362, 10.285, 3.419], [9.363, 9.687, 1.398], [7.423, 9.666, 2.971]], "O": [[10.28, 10.654, 1.713], [9.023, 7.297, 9.671], [10.513, 6.905, 0.518], [6.562, 3.477, 10.829], [2.505, 9.006, 10.662], [4.623, 3.526, 2.026], [11.345, 8.558, 10.012], [6.746, 0.557, 8.686], [7.123, 9.234, 4.232], [7.248, 3.497, 5.417], [5.566, 1.207, 1.335], [4.744, 9.923, 5.248], [6.056, 7.953, 6.256], [8.281, 5.448, 10.927], [2.389, 10.614, 4.278], [1.527, 2.2, 3.961], [6.589, 10.495, 2.304], [0.612, 10.706, 0.034], [8.569, 9.216, 2.399], [0.7, 9.074, 3.567], [5.384, 2.491, 8.622], [3.912, 5.976, 1.831], [7.561, 0.235, 0.006], [9.21, 2.222, 8.389], [0.212, 4.071, 11.238], [4.111, 2.588, 10.978], [1.339, 10.496, 8.844], [1.111, 11.071, 2.346], [7.573, 4.232, 1.789], [3.946, 10.522, 8.66], [1.092, 6.455, 2.922], [0.398, 1.959, 1.484], [8.953, 1.557, 5.85], [6.956, 6.23, 9.116], [4.439, 2.262, 5.075], [3.28, 4.704, 4.076], [5.96, 5.878, 0.555], [9.274, 9.157, 0.142], [2.029, 3.958, 1.973], [5.394, 0.979, 6.813], [2.471, 8.445, 1.884], [8.976, 4.853, 3.989], [8.884, 10.722, 8.797], [4.691, 4.799, 9.56], [2.559, 9.476, 6.681], [7.853, 6.033, 6.112], [6.604, 9.311, 9.052], [8.473, 2.344, 3.363], [5.253, 10.282, 0.045], [2.484, 0.69, 7.025], [9.788, 2.007, 11.205], [5.418, 5.566, 7.168], [2.895, 8.028, 4.456], [1.89, 6.541, 0.086], [4.367, 7.59, 0.242], [5.608, 5.721, 4.714], [6.504, 1.098, 4.733], [4.543, 7.369, 8.956], [0.004, 2.213, 6.716], [10.143, 3.879, 1.853], [2.972, 1.534, 1.753], [7.143, 10.256, 6.639], [9.57, 4.054, 6.485], [2.775, 3.815, 6.609]], "Si": [[6.258, 9.405, 5.57], [6.28, 6.409, 5.972], [3.172, 9.477, 5.182], [2.733, 7.85, 0.426], [10.038, 7.95, 10.769], [6.268, 11.207, 0.88], [4.327, 2.168, 1.167], [8.447, 4.666, 5.52], [2.585, 10.674, 7.795], [1.696, 2.313, 2.375], [1.056, 9.721, 10.217], [10.803, 2.919, 0.622], [7.811, 2.035, 4.818], [7.4, 10.419, 8.227], [3.481, 4.573, 2.513], [5.157, 3.318, 9.994], [7.087, 4.729, 0.356], [1.763, 7.861, 3.263], [5.379, 6.042, 8.766], [8.79, 3.82, 2.751], [9.819, 2.483, 6.924]], "Zr": [[1.828, 2.213, 5.968], [4.403, 4.235, 5.583], [4.798, 9.189, 9.833], [8.658, 1.008, 9.904], [0.481, 5.626, 1.111]]}}, "run_times": ["melt and quench on the learned potential PET-MAD-S 1.6 (with VASP's single points, to correct its pressure), 6 runs (98 to 103 atoms): 5,647 to 9,747 s each on 4 vCPUs (AMD EPYC).", "r²SCAN+rVV10 relaxation in VASP, 6 runs (98 to 103 atoms): 274 to 581 s each on 16 vCPUs (AMD EPYC, Intel Xeon).", "r²SCAN response to a field in VASP, 4 runs (98 to 103 atoms): 1,248 to 1,847 s each on 16 vCPUs (AMD EPYC, Intel Xeon).", "r²SCAN response to a field in VASP (again, by damped steps, as the Born charges had missed their sum rule) (103 atoms): 1,932 s on 16 vCPUs (AMD EPYC).", "r²SCAN+rVV10 force constants in VASP, 4 runs (98 to 103 atoms): 442 to 914 s each on 16 vCPUs (AMD EPYC, Intel Xeon).", "r²SCAN+rVV10 elastic constants in VASP, 6 runs (98 to 103 atoms): 762 to 1,129 s each on 16 vCPUs (AMD EPYC, Intel Xeon).", "HSE06 levels in VASP, 4 runs (98 to 103 atoms): 170 to 363 s each on 16 vCPUs (AMD EPYC, Intel Xeon).", "r²SCAN optical spectrum in VASP, 4 runs (98 to 103 atoms): 563 to 616 s each on 16 vCPUs (AMD EPYC, Intel Xeon)."]}